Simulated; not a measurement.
{"formula": "Mn3As2", "space_group": "C2/m", "property": "magnetic moments under pressure", "method": {"name": "r²SCAN, from cells of slightly less and more volume with the shape and atoms relaxed, at 0 K", "program": "dft", "known_error": "In our tests of r²SCAN on three strongly magnetic metals, the net moment's fall with pressure was within 12% of the measured one in two of them, but three times too small in YFe₂, and in 29 crystals whose d ln m/d ln V was 1 or more, another meta-GGA found no magnetic order in half, and typically differed by a factor of two in the rest."}, "notes": ["r²SCAN can give V, Cr or Mn moments that are too large, or that the real metal lacks, and may then make it far too soft. In one test, on ten metals in which a third or more of the atoms were of those elements and had at least 1 μB, three bulk moduli were 24 to 43% below the measured ones, and the rest within 18%.", "The remaining notes are on the crystal's structure and ground state.", "A non-collinear magnetic order, of which none was calculated, may be lower.", "r²SCAN can give a metal moments that are too large, or that the real one lacks, and can choose the wrong order.", "r²SCAN's large moments on Mn made several metals' volumes over 5% too large in our tests."], "caution": "The crystal's structure or ground state is in some doubt; see the notes after the results.", "values": {"log_moment_slope_with_log_volume": 0.53, "hydrostatic_bulk_modulus_GPa": 65.0}, "structure": {"cell": {"a": 13.318, "b": 3.73, "c": 9.263, "beta": 132.11}, "sites": [["Mn", "2a", 0, 0, 0], ["Mn", "2d", 0, 0.5, 0.5], ["Mn", "4i", 0.1206, 0, 0.4211], ["Mn", "4i", 0.2003, 0, 0.8282], ["As", "4i", 0.2521, 0, 0.316], ["As", "4i", 0.4419, 0, 0.1606]], "relaxed_in": "r²SCAN", "starting_structure": "a calculated one from the Materials Project"}, "ground_state": {"method": "r²SCAN", "program": "dft", "energy_above_hull_meV_per_atom": 31, "magnetic_order": "antiferromagnetic", "kind_of_order_is_decided_in_this_method": false}, "notes_on_the_results": {"notes": ["With 2% less and more volume (steps of 0.02 in ln V), and the shape and atoms relaxed, in the same magnetic order, the pressure changes by +1.32 and −1.28 GPa, which is a bulk modulus of 65.0 GPa. Each 1% of volume changes a by 0.31%, b by 0.35% and c by 0.41%, and the angles too.", "The integral of the spin density's size, which is 2.56 μB per atom, changes by −1.11% when squeezed and by +1.02% when stretched, so d ln m/d ln V is 0.53.", "The remaining notes are on the crystal's structure and ground state.", "The crystal lies 31 meV per atom above another structure of this formula, one from our own calculations in space group Ibam.", "The magnetic order is undecided, since the lowest states are too close to rank with confidence."]}, "run_times": {"this_property": ["r²SCAN relaxation in a fixed cell, 7 runs (20 atoms, 270 k-points, spin-polarised): from 39 s (1 step) to 72 s (4 steps) on 16 vCPUs (AMD EPYC), summing to 6.8 min."]}}